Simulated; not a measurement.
{"formula": "NaGaO2", "space_group": "Pna2_1", "property": "relaxed structure and formation energy", "method": {"name": "r²SCAN", "program": "dft", "known_error": "On oxides and halides in our tests, it missed measured formation enthalpies by 0.07 eV per atom and volumes by 1% on average. Its competing phases and elements may have used one too. Put on one zero, their energies agreed within 0.13 meV per atom in nine of ten, but about one magnetic run in fifty ended in another state."}, "notes": ["A learned potential took the relaxation's first steps, and DFT finished it. No distortion of lower symmetry was looked for, except any that an order of spins or orbitals brings, so the crystal may be unstable against one.", "The hull is built from a list of measured and predicted phases of these elements, in the same method. Most of those were relaxed by a learned potential and then loosely by DFT, which in a few left the potential's cell as it was.", "A label such as O1 counts that element's sites, in the structure's order.", "The formation energy is relative to bcc Na, α-Ga and O₂ molecules.", "The gap in r²SCAN is typically 20 to 30% too narrow, by our tests."], "structure": {"cell": {"a": 5.516, "b": 7.189, "c": 5.284}, "sites": [["Na", "4a", 0.0673, 0.1225, 0], ["Ga", "4a", 0.0639, 0.6262, 0.0159], ["O", "4a", 0.0398, 0.5888, 0.3617], ["O", "4a", 0.1124, 0.1632, 0.4353]], "relaxed_in": "r²SCAN", "before_relaxation": {"source": "a measured one from the Crystallography Open Database", "space_group": "Pna2_1", "cell": {"a": 5.498, "b": 7.206, "c": 5.298}, "sites": [["Na", "4a", 0.0659, 0.1231, 0], ["Ga", "4a", 0.0633, 0.626, 0.0111], ["O", "4a", 0.0364, 0.5864, 0.3527], ["O", "4a", 0.1153, 0.1649, 0.4311]]}}, "values": {"formation_energy_eV_per_atom": -2.06, "energy_above_hull_meV_per_atom": 0, "cohesive_energy_eV_per_atom": 4.46, "band_gap_eV": 3.56, "gap_is_direct": true, "least_direct_gap_eV": 3.56, "density_g_per_cm3": 3.95, "volume_Å3_per_atom": 13.1, "magnetic_order": "none", "dimensions_of_bonding": 3, "is_polar": true, "nearest_neighbours_Å": {"Ga–O": 1.84, "Na–O": 2.28}, "neighbours": {"Na": "5 O (4 at 2.28 to 2.33 and 1 at 3.01 Å) [1 more O at 3.44 Å]", "Ga": "4 O (1 at 1.84 and 3 at 1.85 Å) [GaO₄ tetrahedron, angles 107 to 115°]", "O1": "2 Ga at 1.84 and 1.85 Å (126° apart) and 2 Na at 2.28 and 2.30 Å", "O2": "2 Ga at 1.85 Å (125° apart) and 3 Na (1 at 2.31, 1 at 2.33 and 1 at 3.01 Å)"}, "shortest_distances_of_other_pairs_Å": {"Na–Ga": 3.21, "Na–Na": 3.26, "Ga–Ga": 3.28}, "lowest_mixture_of_other_formulas": [{"formula": "NaGa5O8", "space_group": "P4_332", "share_of_atoms": 0.5, "formation_energy_eV_per_atom": -2.072, "structure_is_from": "OQMD"}, {"formula": "Na3GaO3", "space_group": "P-1", "share_of_atoms": 0.5, "formation_energy_eV_per_atom": -1.812, "structure_is_from": "OQMD"}], "energy_above_that_mixture_meV_per_atom": -118}, "measured": ["Measured at an unlisted temperature: a = 5.498 Å, b = 7.206 Å and c = 5.298 Å (Müller and Hoppe, Zeitschrift für anorganische und allgemeine Chemie 611, 73, 1992; COD 1535667). The relaxed volume is 0.2% smaller. In the measured cell, the relaxed fractional coordinates put every atom within 0.04 Å of its measured place.", "The measured quadrupole coupling of its Ga atoms is 5.84 MHz, for ⁶⁹Ga, by solid-state NMR, on a powder (Ash and Grandinetti, Magnetic Resonance in Chemistry, 2006).", "The measured isotropic chemical shift of its Ga atoms is 238 ppm, relative to aqueous Ga(NO₃)₃, by magic-angle-spinning NMR, on a powder (Ash and Grandinetti, Magnetic Resonance in Chemistry, 2006).", "The measured asymmetry of the field gradient of its Ga atoms is 0.4, by solid-state NMR, on a powder (Ash and Grandinetti, Magnetic Resonance in Chemistry, 2006).", "Measured: density 3.91 g/cm³ (β-NaFeO2 type).", "Measured: volume 13.12 Å³/atom (diffraction)."], "notes_on_the_results": {"notes": ["Through its 5 O, Na shares edges with 2 Na and 2 Ga, and corners with 4 Na (Na–O–Na 93 to 163°) and 6 Ga. Through its 4 O, Ga shares edges with 2 Na, and corners with 6 Na and 4 Ga (Ga–O–Ga 125 to 126°).", "Another structure of this formula, a measured one (COD 2012690) in space group Pbca, lies 9 meV per atom above the crystal.", "The relaxed crystal is itself among the listed phases, one from the Materials Project, and the Materials Project or the COD lists a sample in its space group.", "No moments survive from a start with parallel spins.", "The band gap is direct, at Γ."]}, "run_times": {"relaxation_and_ground_state": ["r²SCAN single point, 2 runs (16 atoms): 12 s (48 k-points, spin-polarised) and 31 s (200 k-points) on 4 vCPUs (Intel Xeon).", "r²SCAN relaxation (16 atoms, 48 k-points, 4 steps): 26 s on 4 vCPUs (Intel Xeon Platinum 8259CL).", "r²SCAN single point with band energies, 2 runs (16 atoms, 48 k-points): 11 s (bands at 4 k-points) and 18 s (bands at 80 k-points) on 4 vCPUs.", "Together these used 6.5 vCPU-minutes."]}}